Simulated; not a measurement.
{"formula": "CaBeO2", "space_group": "P3_121", "property": "effective masses", "method": {"name": "r²SCAN without spin–orbit coupling or phonons, as the bare bands' conductivity masses, averaged over each edge's carriers at 300 K", "program": "The DFT code and BoltzTraP2 26.3.1", "known_error": "We have no test on bands as narrow as its holes', whose masses depend strongly on the functional, and whose real carriers often hop as small polarons, while in our tests the electrons' masses of 12 semiconductors were 8% off HSE06's."}, "notes": ["A carrier's mass is the harmonic mean over directions.", "The distance to the next band is the least at one k-point, among the states within 0.1 eV of the edge.", "The remaining notes are on the crystal's structure and ground state.", "The gap in r²SCAN is typically 20 to 30% too narrow, by our tests."], "values": {"electron_mass_mₑ": 1.2, "electron_masses_by_direction_mₑ": {"in the ab plane": 1.1, "along c": 1.4}, "electron_density_of_states_mass_mₑ": 1.3, "effective_density_of_conduction_states_at_300_K_per_cm3": 3.6e+19, "conduction_bottom_at": "Γ", "distance_to_the_next_conduction_band_eV": 0.14, "hole_mass_mₑ": 3.2, "hole_masses_by_direction_mₑ": {"in the ab plane": 5.0, "along c": 1.9}, "hole_density_of_states_mass_mₑ": 4.8, "effective_density_of_valence_states_at_300_K_per_cm3": 2.6e+20, "valence_top_at": "K", "distance_to_the_next_valence_band_eV": 0.12}, "structure": {"cell": {"a": 5.043, "c": 5.709}, "sites": [["Ca", "3a", 0.3486, 0, "1/3"], ["Be", "3b", 0.4397, 0, "5/6"], ["O", "6c", 0.1476, 0.7231, 0.9618]], "relaxed_in": "r²SCAN", "starting_structure": "a calculated one, made by putting other elements into a structure from the Materials Project or the Crystallography Open Database and relaxing it with the learned potential PET-OMat"}, "ground_state": {"method": "r²SCAN", "program": "dft", "energy_above_hull_meV_per_atom": 33, "magnetic_order": "none"}, "run_times": {"this_property": ["r²SCAN single point with band energies, 3 runs (12 atoms, 100 k-points): from 9 s (bands at 15 k-points) to 26 s (bands at 90 k-points) on 4 vCPUs (Intel Xeon), summing to 51 s.", "r²SCAN single point with band energies, 3 runs (12 atoms, 100 k-points): from 5 s (bands at 288 k-points) to 37 s (bands at 320 k-points) on 16 vCPUs, summing to 50 s.", "BoltzTraP2, band interpolation and Boltzmann transport (12 atoms, 8 bands, 415 irreducible k-points): 33 s on 4 vCPUs (Intel Xeon).", "Together these used 19 vCPU-minutes."]}}